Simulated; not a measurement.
{"property": "capture of carriers at a defect's level", "host": "monoclinic HfO₂", "formula": "HfO2", "space_group": "P2_1/c", "defect": "Mg on a site of Hf next to an interstitial Cu", "symbol": "Mg_Hf–Cu_i", "level": "(+2/+1)", "series": ["Capture at the levels of Mg_Hf–Cu_i in monoclinic HfO₂", "Capture at the (+2/+1) level of Mg_Hf in monoclinic HfO₂, alone and with a neighbouring defect", "Capture at the (+2/+1) level of Cu_i in monoclinic HfO₂, alone and with a neighbouring defect"], "method": "Every value is calculated by DFT, and not measured, in our plane-wave PAW DFT code. Each is under its method's name: the screened hybrid HSE06; DD-r²SCAN, which is r²SCAN with a share of 1/ε∞ = 0.22 of unscreened exact exchange; the middle-range hybrid HISS; or plain r²SCAN, whose gap is too narrow. The cell has 144 sites, on r²SCAN's lattice, with one mean-value k-point and smooth cutoffs centred on 510 eV (HSE06 and HISS) and 540 eV (DD-r²SCAN and r²SCAN). Each charge's start came from a search of many sites, shapes and spins in r²SCAN and HSE06, on an earlier build. HSE06 relaxed those starts. To find two states that a downhill path joins, one charge's structure is then given the other charge and relaxed. Each method relaxed both states at those spins, and followed each along the line through the minima, with closed shells kept unpolarised. Lower electronic states were searched for at both minima's structures, and not at the other points. The points take a looser SCF tolerance than the default, which moved a test's energy by under 0.2 meV. Where the carrier leaves its orbital on the defect, the difference of the two curves is extended as a straight line. Levels have Kumagai and Oba's correction (Phys. Rev. B 89, 195205), and count from that method's own band edges. The ions beyond the cell are added, as a second vibration that a point charge displaces, to the relaxation energies, Huang–Rhys factors, light, barriers and cross-sections. Cross-sections follow Alkauskas, Yan and Van de Walle (Phys. Rev. B 90, 075202), on each method's anharmonic curves. All take HSE06's electron–phonon coupling with the bands within 26 meV of the edge, uncorrected for the cell's charge, and a point charge's Sommerfeld factor at HSE06's harmonic mean mass. That analysis is by our own code. There is no spin–orbit coupling, dispersion term, vibrational entropy or narrowing of the gap by vibrations.", "lab_check": {"result": "This kind missed most of the marks that were set before it was compared with measurements. Only its levels passed. The figures are HSE06's, mostly for Si, Ge and GaN, and no gate oxide or silicon nitride was checked.", "levels": "Passed in HSE06 and DD-r²SCAN, and missed in the other two. 55 of 57 were found, and missed by 0.13 eV on average (10% of the gap), and by up to 0.67. DD-r²SCAN's missed by 0.13, HISS's by 0.18 and r²SCAN's by 0.28. Differences within a host missed by 0.14 eV, which is 90% of their mean size, though those over 0.2 eV had the right sign in 93% of pairs. The only three in oxides (Ga₂O₃ and ZnO) were all about 0.4 eV too shallow (34 to 71% of their depth). HSE06's gaps of GaN and AlN are 8% too narrow, and the other hybrids' 5 to 16% too wide. Oxides' gaps may be further off.", "relaxation_energies": "Missed. 20 were too large by 0.17 eV on average (53% of the measured mean), as an offset and not a factor, and the other hybrids' were larger still. In GaN about 0.07 eV of that comes from how the measured ones are defined. Changes within a host were good to 28%, and those over 0.1 eV had the right sign in 96% of pairs. Ten phonon energies were 37% too low, largely as they leave out the ions beyond the cell.", "light": "Missed. All 16 energies were too low, by 0.45 eV on average (17%; DD-r²SCAN's missed by 12% and HISS's by 11%) and by up to 1.3 in ZnO, though changes over 0.2 eV within a host all had the right sign. Ten widths in GaN were within 11% on average, but their order was unreliable.", "cross_sections": "Missed badly. 30 of 44 got a value. The 16 that release under three times their relaxation energy were off by a median factor of 10, and by up to 10⁵. The other 14 were off by a median factor of about 6,000, and by up to 10¹⁰ or more, nearly all too low, as were all 7 at attractive centres.", "barriers": "Missed. The cross-sections' own had a value for only 11, which missed by 0.02 eV on average, or as much as their size. Of the 16 classical barriers on the curves, 8 were under 0.1 eV, and the rest were 0.12 to 2.3 eV. So a high barrier or a small cross-section here doesn't show that the real capture is slow."}, "known_error": "A random sample, of 69 levels of 25 defects, was repeated in HSE06 in a cell about twice as large, at one k-point. In gaps over 2 eV the levels moved by 0.3% of the gap on average, the relaxation energies by 1.5% of their mean and the barriers by 5% of theirs. In narrower gaps those were 1.3%, 7% and 27%, the last mostly in a few cases. Cross-sections typically moved under twofold, but at worst by over 10⁵ (in Ge). By the later, fuller set of those repeats, about one in nine distances between the minima, and one in seven Huang–Rhys factors, moved by 10% or more. Searching 26 crossings in all coordinates changed their barriers by about 20% of their mean, and lowered 5 by over 0.1 eV. In a small cell, VASP's HSE06 repeated 172 sums of the two relaxation energies to 0.3% of their mean in the wider gaps, and to 0.5% in the narrower. In one more it ended in another electronic state, and was 55% higher. A barrier that rests on an extended curve is rough. Searching 61 defects again, with three times the random moves, found a lower state at 7 of their 183 stable charges (4%).", "definitions": "Q is the mass-weighted distance along the straight line from the higher charge's minimum (x = 0) to the lower's (x = 1). A charge's relaxation energy is its energy at the other's structure above its own minimum. Its phonon energy is from the cell's curvature along Q about that minimum, and its Huang–Rhys factor counts the phonons in its relaxation. A barrier on the curves is the least classical energy at which the two states meet, with the carrier at its band's edge. Tunnelling or a crossing off the line can make a real activation energy far lower, and a repulsive centre's field adds to it. Marcus's is (released − λ)²/4λ, for the mean relaxation energy λ, where the two are within twofold. A capture is inverted if it releases more than the final charge's relaxation energy. Light's energies are vertical ones, between the level and that band's edge. They're given where they lie in the gap and both charges keep the carrier on the defect, and don't show that it glows. A width is at half height, for a Gaussian. It takes one vibration along the line for all those in the cell, and so is narrower than they would give wherever soft and stiff ones both take part. A cross-section is for direct capture by many phonons alone, into one final structure, and is the coefficient over √(3kT/m), with the density-of-states mass. It leaves out capture through excited or hydrogen-like states, other vibrations, Auger capture and light, so a real one can be far larger. The carrier is taken to be in its band, though many oxides trap holes by themselves. A host's atom between the sites, with an empty site beside it, has sometimes just swung aside by about 1 Å, with its bonds whole. A small v is a vacancy.", "notes_with_values_in_HSE06_unless_they_name_another_method": ["In this host HSE06 traps a hole with no defect, about 0.11 eV from its band's edge. So a defect binds one only by as much as its level is deeper than that.", "Some of these results are doubtful; see the notes after them."], "band_gap_eV": {"HSE06": 5.72, "DD-r²SCAN": 6.58, "HISS": 6.58, "r²SCAN": 4.59}, "level_above_valence_band_eV": {"HSE06": 0.25, "DD-r²SCAN": 0.73, "HISS": 0.77}, "distance_between_the_minima_u½Å": {"HSE06": 3.38, "DD-r²SCAN": 3.53, "HISS": 3.64}, "longest_move_of_an_atom_Å": {"HSE06": 0.2, "DD-r²SCAN": 0.17, "HISS": 0.17}, "part_of_each_relaxation_energy_from_ions_beyond_the_cell_eV": 0.28, "states": [{"charge": 2, "net_spin_μB": 1, "structure_in_HSE06": "One Mg lies 0.37 Å from a 7-fold site of Hf, with 7 O at 2.01 to 2.44 Å and 1 Cu at 2.49 Å. One Cu lies between the sites, with 4 O at 1.80 to 1.84 Å, 1 Mg at 2.49 Å and 1 Hf at 2.65 Å. Those two atoms are 2.49 Å apart.", "relaxation_is_a_rough_one_from_an_extended_curve_in": "HSE06, DD-r²SCAN and HISS", "relaxation_energy_eV": {"HSE06": 1.09, "DD-r²SCAN": 1.15, "HISS": 1.41}, "phonon_energy_meV": {"HSE06": 25, "DD-r²SCAN": 26, "HISS": 27}, "Huang_Rhys_factor": {"HSE06": 36.0, "DD-r²SCAN": 37.0, "HISS": 45.0}}, {"charge": 1, "net_spin_μB": 0, "structure_in_HSE06": "One Mg lies 0.38 Å from a 7-fold site of Hf, with 7 O at 2.02 to 2.59 Å and 1 Cu at 2.51 Å. One Cu lies between the sites, with 4 O at 1.79 to 1.83 Å, 1 Mg at 2.51 Å and 1 Hf at 2.65 Å. Those two atoms are 2.51 Å apart.", "relaxation_energy_eV": {"HSE06": 1.34, "DD-r²SCAN": 1.45, "HISS": 1.55}, "phonon_energy_meV": {"HSE06": 29, "DD-r²SCAN": 30, "HISS": 30}, "Huang_Rhys_factor": {"HSE06": 40.0, "DD-r²SCAN": 43.0, "HISS": 46.0}}], "electron_capture": {"reaction": "Mg_Hf–Cu_i(+2) + e⁻ → Mg_Hf–Cu_i(+1)", "centre": "attractive", "energy_released_eV": {"HSE06": 5.47, "DD-r²SCAN": 5.85, "HISS": 5.8}, "barrier_rests_on_an_extended_curve_in": "HSE06", "barrier_on_the_curves_eV": {"HSE06": "over 2.5", "DD-r²SCAN": "over 2.5", "HISS": "over 2.5"}, "Marcus's_barrier_eV": {"HSE06": "over 2.5", "DD-r²SCAN": "over 2.5", "HISS": "over 2.5"}, "emitted_light_eV": {"HSE06": 4.13, "DD-r²SCAN": 4.4, "HISS": 4.25}, "its_width_at_0_K_eV": {"HSE06": 0.54, "DD-r²SCAN": 0.55, "HISS": 0.56}, "doubts_on_the_cross_section": "In HSE06 the capture releases over three times its relaxation energy, where one vibration gives far too little, and other routes usually take over. The coupling along the line is very weak, as it is where symmetry forbids it, so other vibrations, or a band just past the edge, may carry the capture. An attractive centre often captures much faster through its hydrogen-like states.", "direct_multiphonon_cross_section_at_300_K_cm²": {"HSE06": "under 1e-24", "DD-r²SCAN": "under 1e-24", "HISS": "under 1e-24"}, "in_HSE06": {"coupling_eV_per_u½Å": 0.0015, "coupling_taken_at": "Mg_Hf–Cu_i(+2)", "Sommerfeld_factor_at_300_K": 21.0}}, "hole_capture": {"reaction": "Mg_Hf–Cu_i(+1) + h⁺ → Mg_Hf–Cu_i(+2)", "centre": "repulsive", "energy_released_eV": {"HSE06": 0.25, "DD-r²SCAN": 0.73, "HISS": 0.77}, "barrier_rests_on_an_extended_curve_in": "HSE06, DD-r²SCAN and HISS", "barrier_on_the_curves_eV": {"DD-r²SCAN": 0.05, "HISS": 0.08}, "Marcus's_barrier_eV": {"HSE06": 0.19, "DD-r²SCAN": 0.06, "HISS": 0.08}, "absorbed_light_that_frees_the_carrier_eV": {"HSE06": 1.59, "DD-r²SCAN": 2.18, "HISS": 2.33}, "direct_multiphonon_cross_section_at_300_K_cm²": {"HSE06": 1.4e-19, "DD-r²SCAN": 2.4e-17, "HISS": 6.2e-18}, "its_range_among_the_hybrids_in_decades": 2.2, "in_HSE06": {"coupling_eV_per_u½Å": 0.045, "coupling_taken_at": "Mg_Hf–Cu_i(+2)", "Sommerfeld_factor_at_300_K": 0.0014, "coefficient_at_300_K_cm³_per_s": 9e-13, "cross_section_cm²": {"150 K": 5.3e-22, "450 K": 1.7e-18}, "its_activation_energy_near_300_K_eV": 0.18}}, "agreement_between_methods": {"the_level_lies": {"in the gap's lower half": "HSE06, DD-r²SCAN and HISS"}, "the_lower_barrier_on_the_curves_is": {"the hole's": "HSE06, DD-r²SCAN and HISS"}, "the_electron's_capture_is": {"inverted": "HSE06, DD-r²SCAN and HISS"}, "the_hole's_capture_is": {"not inverted": "HSE06, DD-r²SCAN and HISS"}, "range_of_λ_among_the_hybrids_as_percent_of_its_mean": 20}, "atoms_in_HSE06": {"orbital_that_takes_the_carrier": "By Löwdin's projections at x = 0.5 and one k-point, which can make like atoms differ, it has 56% on O7 (mostly p), 12% on O12 (mostly p) and 6% on O11 (mostly p), and 7% on the half of the atoms that is furthest from the defect.", "bonds_and_near_distances_that_change_most_Å_from_+2_to_+1": ["Hf2–O7 2.158 → 2.005", "O9–Mg1 2.445 → 2.589", "Hf3–O7 2.120 → 1.992", "O7–Mg1 2.153 → 2.028", "Hf2–O13 2.129 → 2.247", "O8–Mg1 2.161 → 2.278"], "columns": "atom | place at x = 0, in Å from the defect's middle | move to x = 1, in Å | moments at x = 0 and 1, in μB | Bader charges likewise", "nearest_atoms": ["Mg1 | 0.93 0.07 -0.83 | -0.09 0.03 -0.10 | 0.01 0.00 | 1.76 1.76", "Cu1 | -0.93 -0.07 0.83 | 0.02 0.00 0.04 | 0.00 0.00 | 1.26 1.26", "O1 | -1.07 -0.87 -0.78 | 0.01 0.02 0.03 | 0.01 0.00 | -1.23 -1.24", "O2 | -0.52 1.51 0.06 | 0.00 0.01 0.07 | 0.05 0.00 | -1.20 -1.22", "O3 | -1.45 -1.61 1.65 | 0.00 -0.01 0.02 | 0.00 0.00 | -1.23 -1.24", "O4 | -0.97 0.72 2.48 | -0.01 0.00 0.04 | 0.00 0.00 | -1.24 -1.24", "O5 | 1.81 -1.41 -1.86 | -0.01 -0.01 0.00 | 0.00 0.00 | -1.44 -1.44", "O6 | 2.26 1.33 -1.67 | 0.03 -0.03 0.02 | 0.00 0.00 | -1.45 -1.46", "O7 | -0.15 0.84 -2.52 | 0.05 -0.03 -0.06 | 0.74 0.00 | -0.89 -1.39", "O8 | 1.31 -1.29 0.81 | -0.01 0.01 0.01 | 0.00 0.00 | -1.44 -1.43", "O9 | 1.85 1.29 1.08 | 0.01 0.02 0.04 | 0.00 0.00 | -1.41 -1.40", "Hf1 | -2.92 -0.27 2.56 | -0.01 0.00 0.01 | 0.00 0.00 | 2.74 2.73", "O10 | -3.36 1.18 1.05 | 0.01 0.00 0.00 | 0.00 0.00 | -1.41 -1.41", "Hf2 | 1.17 2.40 -3.23 | -0.08 -0.09 0.01 | 0.01 0.00 | 2.78 2.77", "Hf3 | -1.93 -0.28 -2.78 | 0.14 0.07 0.00 | 0.01 0.00 | 2.77 2.77", "O11 | -0.63 -1.70 -3.44 | -0.03 -0.09 0.01 | 0.04 0.00 | -1.34 -1.36", "O12 | 0.30 1.58 -5.00 | 0.06 0.12 -0.15 | 0.09 0.00 | -1.32 -1.36", "O13 | 2.16 3.87 -4.40 | 0.00 0.01 0.00 | 0.00 0.00 | -1.40 -1.41"]}, "curves_in_HSE06": {"columns": "x | Q in u½Å | the cell's energy in eV above its own minimum, of Mg_Hf–Cu_i(+2) | of Mg_Hf–Cu_i(+1). Brackets mark a point that the curve leaves out, as one charge's electrons are changing their state there or before it, and a dash one that wasn't obtained.", "points": ["-1.68 | -5.69 | 2.604 | (6.306)", "-1.24 | -4.20 | 1.404 | 4.614", "-0.82 | -2.78 | 0.606 | 3.202", "-0.42 | -1.41 | 0.153 | 2.033", "0.00 | 0.00 | 0.000 | 1.056", "0.25 | 0.85 | 0.051 | 0.608", "0.50 | 1.69 | 0.192 | 0.276", "0.75 | 2.54 | (0.367) | 0.071", "1.00 | 3.38 | (0.439) | 0.000", "1.35 | 4.58 | (0.591) | 0.150", "1.70 | 5.75 | (1.033) | 0.614", "2.05 | 6.92 | (1.809) | 1.416", "2.40 | 8.10 | (2.984) | 2.618"]}, "host_crystal": {"primitive_cell_Å": ["5.1136 0.0000 -0.0068", "0.0000 5.1816 0.0000", "-0.8647 0.0000 5.2237"], "supercell_matrix": [[-1, 2, -1], [1, 2, 1], [2, -1, -1]], "nearest_image_Å": 12.4, "means_over_directions_in_r²SCAN": {"optical_permittivity": 4.55, "static_permittivity": 17.6, "mean_longitudinal_optical_phonon_meV": 83}, "masses_of_one_band_and_valley_in_HSE06": {"electron": {"density_of_states": 1.6, "harmonic_mean": 1.3}, "hole": {"density_of_states": 3.1, "harmonic_mean": 2.7}}}, "notes_on_the_results": {"notes_with_values_in_HSE06_unless_they_name_another_method": ["In r²SCAN a carrier spread over the cell on relaxing, so there are no values.", "With no defect, this host traps two holes in HSE06 as an O–O bond, and this level is little deeper than that, if at all. "]}, "run_times": ["HSE06 relaxation and search for lower electronic states in our DFT code, 3 runs (145 atoms): 32 to 54 s each on one H100.", "HSE06 in our DFT code: both charges' relaxations, the points of both curves, and the searches for lower electronic states (145 atoms): 306 s on one H100.", "HSE06 relaxation of the perfect supercell, and band edges in the primitive cell, in our DFT code (144 atoms): 19 s on one H200.", "HSE06 electron–phonon couplings with the band edges in our DFT code (145 atoms): 134 s on one H100.", "DD-r²SCAN in our DFT code: both charges' relaxations, the points of both curves, and the searches for lower electronic states (145 atoms): 455 s on one H100.", "DD-r²SCAN relaxation of the perfect supercell, and band edges in the primitive cell, in our DFT code (144 atoms): 17 s on one H200.", "HISS in our DFT code: both charges' relaxations, the points of both curves, and the searches for lower electronic states (145 atoms): 442 s on one H100.", "HISS relaxation of the perfect supercell, and band edges in the primitive cell, in our DFT code (144 atoms): 49 s on one H200.", "r²SCAN in our DFT code: both charges' relaxations, the points of both curves, and the searches for lower electronic states (145 atoms): 1,566 s on 32 vCPUs (AMD EPYC 9755).", "r²SCAN relaxation of the perfect supercell, and band edges in the primitive cell, in our DFT code (144 atoms): 20 s on 32 vCPUs (AMD EPYC)."]}